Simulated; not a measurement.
{"formula": "ScInS3", "space_group": "Cmc2_1", "property": "dielectric response", "method": {"name": "r²SCAN perturbation theory for the field, and r²SCAN+rVV10 finite displacements for the vibrations, at 0 K", "program": "dft"}, "notes": ["The indices and the reflectance, at normal incidence, hold well below the gap and above the vibrations, and the polarisability is by Clausius and Mossotti's relation. A single permittivity is a mean over directions, and the single index and the reflectance follow from the mean electronic permittivity. The principal indices are listed lowest first, and the birefringence is their spread.", "Tensors have x along a and y in the plane of a and b, and a Born tensor is that of the atom at its site's listed position, with a row for each direction of the field. An element's sites are numbered in the structure's order.", "The listed frequencies are harmonic, at Γ and transverse, with each degenerate set given once. Stability away from Γ wasn't calculated.", "The static permittivity is for a cell that keeps its shape, so it leaves out any part from a piezoelectric strain.", "The remaining notes are on the crystal's structure and ground state.", "The gap in r²SCAN+rVV10 is typically 20 to 30% too narrow, by our tests."], "structure": {"cell": {"a": 3.87, "b": 19.009, "c": 6.332}, "sites": [["Sc", "4a", 0, 0.1698, 0], ["In", "4a", 0, 0.3897, 0.0615], ["S", "4a", 0, 0.0602, 0.7466], ["S", "4a", 0, 0.2738, 0.2669], ["S", "4a", 0, 0.3924, 0.682]], "relaxed_in": "r²SCAN+rVV10", "starting_structure": "a calculated one from the Alexandria database"}, "values": {"static_permittivity": 12.2, "electronic_permittivity": 6.19, "ionic_permittivity": 6.04, "refractive_index": 2.49, "principal_refractive_indices": [2.244, 2.563, 2.637], "birefringence": 0.392, "reflectance_below_the_gap": 0.182, "electronic_polarisability_Å3_per_formula_unit": 17.6, "static_permittivity_tensor": [[14.9, 0, 0], [0, 7.96, 0], [0, 0, 13.8]], "electronic_permittivity_tensor": [[6.57, 0, 0], [0, 5.04, 0], [0, 0, 6.95]], "born_charges_e": [{"site": "Sc", "mean": 3.76, "tensor": [[4.57, 0, 0], [0, 2.71, 0.56], [0, 0.13, 4.02]]}, {"site": "In", "mean": 2.8, "tensor": [[2.95, 0, 0], [0, 2.05, -0.09], [0, -0.1, 3.39]]}, {"site": "S1", "mean": -1.92, "tensor": [[-2.51, 0, 0], [0, -1.31, -0.2], [0, -0.41, -1.93]]}, {"site": "S2", "mean": -2.36, "tensor": [[-2.26, 0, 0], [0, -2.21, -0.47], [0, -0.71, -2.61]]}, {"site": "S3", "mean": -2.28, "tensor": [[-2.75, 0, 0], [0, -1.23, -0.41], [0, -0.81, -2.86]]}], "infrared_active_frequencies_cm-1": [46, 58, 86, 88, 124, 144, 182, 189, 206, 228, 240, 249, 251, 262, 264, 306, 307, 317, 321, 336, 368, 372], "permittivity_that_each_adds": [0.01, 0.0, 0.04, 0.23, 0.0, 0.01, 0.05, 0.77, 0.13, 1.05, 0.19, 0.03, 1.78, 0.79, 0.02, 0.09, 0.03, 0.19, 0.07, 0.36, 0.0, 0.2], "other_optical_frequencies_cm-1": [48, 95, 192, 253, 316], "highest_polar_longitudinal_frequency_cm-1": 406}, "ground_state": {"method": "r²SCAN+rVV10", "program": "dft", "energy_above_hull_meV_per_atom": 52, "magnetic_order": "none"}, "notes_on_the_results": {"notes": ["Light that passes straight through the layers has indices of 2.563 and 2.637, which differ by 0.074.", "For a field straight across the layers the static permittivity is 7.96. Of the 6.04 that the ions add to the mean permittivity, 1.78 comes from the vibration at 251 cm⁻¹ (kinetic energy 60% S and 39% Sc), 1.05 from that at 228 cm⁻¹ (60% S and 35% Sc) and 0.79 from that at 262 cm⁻¹ (57% S, 22% Sc and 21% In). The lowest vibration that adds 0.1 or more is at 88 cm⁻¹ (41% In, 33% S and 26% Sc), and adds 0.23. The polar vibrations' mean frequency, weighted by what each adds and taken over inverse squares, is 216 cm⁻¹. That leaves out those under 88 cm⁻¹, which together add only 0.05.", "The lowest optical vibration's kinetic energy is 76% In and 22% S, and the highest one's 82% S."], "on_the_method": {"known_error": "In our tests against measurements, in r²SCAN, electronic permittivities over 5, in transition metals' compounds, were typically 16% too high (12 crystals), and static ones under 20 in those compounds were 13% off (10, mostly measured at room temperature)."}}, "run_times": {"this_property": ["r²SCAN+rVV10 finite-difference Γ-point phonons with their ground state (10 atoms, 60 k-points): 35 s on 16 vCPUs (AMD EPYC).", "r²SCAN DFPT permittivity and Born charges with their ground state (10 atoms, 60 k-points, further k-points of its own for the field's response): 79 s on 4 vCPUs (Intel Xeon Platinum 8375C).", "Together these used 15 vCPU-minutes."]}}